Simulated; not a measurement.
{"step": "Si–H + H in a bond of the channel → bare Si + H₂, in a cell of charge −1", "site": "a dangling bond on Si, backed by three Si (a centre of the Pb family)", "place": "0.7 Å into the Si₀.₇₅Ge₀.₂₅ from interface 2, strained Si₀.₇₅Ge₀.₂₅(110) under SiO₂", "stack": "SiO₂ on strained Si₀.₇₅Ge₀.₂₅(110)", "series": ["H that takes the H off one passivated site (at H124, a dangling bond on Si, backed by three Si (a centre of the Pb family)) in a stack of SiO₂ on strained Si₀.₇₅Ge₀.₂₅(110), by that H", "the step X–H + H in a bond of the channel → bare X + H₂, in a cell of charge −1 (X is the site's own atom), at the dangling bonds in a stack of SiO₂ on strained Si₀.₇₅Ge₀.₂₅(110)"], "model": "The clean cell has 231 atoms and is 10.9 × 11.5 Å in the plane. It repeats 19 Å of Si₀.₇₅Ge₀.₂₅ and 12 Å of amorphous SiO₂, with no vacuum. In the plane the Si₀.₇₅Ge₀.₂₅ has r²SCAN's lattice constant of Si (a = 5.444 Å). The alloy has its share of Ge in each plane, at random, but its atoms that bond to the film's anions are all Si, and so are those that bear H. Its band edges are those of a 16-atom cell, which in r²SCAN lay within 0.06 eV (about 10% of the gap) of the mean of six random 64-atom ones. The film is one small, fully bonded network of about 2.3 g/cm³, which stands in for the glass. The channel's atoms with one, two and three bonds to O number 10, 1 and 0 at interface 1, and 10, 0 and 0 at interface 2. The cell has the bonds of a model of SiO₂ on Si(110). That is one of 48 networks that were annealed by switching bonds under a model of springs, with six H atoms on chosen sorts of site. The learned potential PET-MAD relaxed the lowest, and r²SCAN chose among eight for a low energy, a clean gap, a small field in the channel and a usual density. The cell was aged until 47 anneals and pushes with PET-MAD proposed nothing that r²SCAN put 0.01 eV lower. r²SCAN then relaxed its atoms and its period. A real interface has many local structures, and this is only one.", "method": "Plane-wave PAW DFT in our DFT code, with waves that fade out about a cutoff of 510 eV and end at 561, the one k-point (¼, ¼, ¼) and 0.01 eV of Gaussian smearing. A model of springs sketched routes for this step, with its possible partners and the sides from which they meet. A learned potential followed those, and proposed 3 routes. The meta-GGA r²SCAN took a single point at each one's top, and relaxed the ends of each, with all atoms free in a fixed lattice. It ran a climbing-image nudged elastic band of five inner images on 2 of them, and the one with about the lowest top is given, with a preference for the named bonds and for low ends. The screened hybrid HSE06 then relaxed that route's ends and band again. The values in the double range-separated hybrid HISS are single points on HSE06's structures. A charge's periodic images are removed by this study's own solution of Komsa and Pasquarello's model for layered dielectrics. A band edge is the bulk's in the same functional, lined up by the potential in its layer. Every functional's start, top and end were solved with a search for lower electronic states. This is one step at one site of one model, and another mechanism can be lower. The energies have no vibrations, tunnelling or temperature.", "known_errors": "Against 10 measured activation energies of H₂'s reaction with dangling bonds and of the H's loss, with zero-point terms, HSE06 was 0.35 eV off on average (16% of their size). That missed our marks, but beat predicting no change between like cases. The others' mean misses were: HISS 0.36 eV (17%), r²SCAN 0.39 eV (18%). At the Si and Ge of a channel, its barriers counted from H₂ in the gas were on average 0.33 eV too low (21%), and its energies to free an H atom 0.48 eV too high (18%). Some of the measured barriers count from H₂ dissolved in the oxide, which could move that first error by 0.1 eV (6%) either way. Those are all in Si, SiGe, SiC or SiO₂, and no other material's, passivant's or step's energy was checked. In 162 cases drawn at random, a wider search from another seed found a top over 0.1 eV lower in r²SCAN for 11, by up to 1.05 eV (65% of its barrier). In 124 cases, VASP's r²SCAN barrier on the same structures differed by 0.01 eV on average (0.9%). A site alone was relaxed once from the clean stack's structure, with no search for lower forms. ", "notes": ["In HSE06 and r²SCAN H233 starts on Si7 alone, and not midway in a bond.", "In HSE06 the top still has the end's bonds unstretched. They change between other images, where a top of their own wasn't climbed, and could be higher.", "In HSE06, HISS and r²SCAN the top is lower with more unpaired spins than the path had, and has that state's energy, without a relaxation of its own."], "conventions": "The reaction energy is the end's less the start's. Each is this route's own local minimum, with the reactants or the products side by side, and their lowest form can lie well under it. Atoms keep their numbers in the clean stack, but for added ones and the site's own H, which follow those, and z runs across the layers. Each near atom is given in one periodic image, so a bond may cross the cell's edge. An IAO charge is an atom's charge in our DFT code's intrinsic atomic orbitals. This thin cell's gap is wider than the bulk's, so it can hold a carrier on atoms that it would leave in a thick layer.", "bonds_in_HSE06": {"broken": ["Si7–H233", "Si8–H232"], "formed": ["H232–H233"]}, "barrier_eV": {"HSE06": 1.01, "HISS": 1.04, "r²SCAN": 0.89}, "reverse_barrier_eV": {"HSE06": 1.15, "HISS": 1.23, "r²SCAN": 1.08}, "reaction_energy_eV": {"HSE06": -0.14, "HISS": -0.19, "r²SCAN": -0.19}, "eV over the neutral dangling bond alone, H₂ in the gas and an electron at the conduction edge of Si₀.₇₅Ge₀.₂₅": {"start": {"HSE06": 0.69, "HISS": 0.73, "r²SCAN": 0.81}, "top": {"HSE06": 1.71, "HISS": 1.76, "r²SCAN": 1.7}, "end": {"HSE06": 0.56, "HISS": 0.53, "r²SCAN": 0.62}}, "agreement_of_the_functionals": {"spread_of_the_barrier": "0.15 eV, or 15% of HSE06's barrier", "all_give_the_reaction_energy_one_sign": true}, "paths": {"HSE06": {"distance_along_it_angstrom": [0.0, 1.59, 3.05, 4.75, 5.93, 7.8, 8.83], "uncorrected_energy_eV": [0.0, 0.79, 1.08, 0.51, 0.32, -0.11, -0.12], "lengths_angstrom": {"Si7–H233": [1.58, 2.13, 2.95, 4.04, 4.68, 5.38, 4.89], "Si8–H232": [1.48, 1.87, 2.12, 2.73, 2.67, 2.71, 3.35], "Si9–H233": [2.59, 2.58, 3.0, 3.5, 4.0, 4.92, 4.21], "H232–H233": [2.56, 0.8, 0.75, 0.74, 0.74, 0.74, 0.74]}}, "r²SCAN": {"distance_along_it_angstrom": [0.0, 1.2, 1.93, 3.29, 5.0, 7.03, 8.13], "uncorrected_energy_eV": [0.0, 0.9, 0.74, 0.99, 0.44, -0.16, -0.17], "lengths_angstrom": {"Si7–H233": [1.58, 1.75, 2.27, 3.04, 4.32, 5.34, 4.89], "Si8–H232": [1.48, 1.58, 1.91, 2.0, 2.3, 2.56, 3.35], "Si9–H233": [2.59, 2.52, 2.68, 3.12, 3.89, 4.79, 4.21], "H232–H233": [2.57, 1.24, 0.79, 0.76, 0.75, 0.74, 0.74]}}}, "hydrogen's_vibrations_in_r²SCAN": {"moving_atoms_with_all_others_held": ["H232", "H233"], "harmonic_modes_per_cm": {"start": [611, 649, 752, 1084, 1643, 2191], "top": ["313i", 317, 425, 592, 906, 3902], "end": [200, 302, 448, 549, 731, 4415]}, "zero_point_energy_to_add_eV": {"barrier": {"H": -0.049, "D": -0.034}, "reverse_barrier": {"H": -0.031, "D": -0.022}, "reaction_energy": {"H": -0.018, "D": -0.012}}}, "rates": {"about": "Estimates as (kT/h) exp(−barrier/kT), with any zero-point term above, and with no entropy or tunnelling. They are for atoms that already lie as at that end, so the supply of a reactant isn't in them. A barrier under 0.15 eV has none, nor has a path with no top between its ends, or an end that is held or that lies over a dip. The isotope ratio is from the harmonic partition functions of the modes above. An error of 0.1 eV is a factor of 18 at 125 °C, and of 6 at 400 °C.", "forward at 125 °C": {"log10_per_second": {"HSE06": 0.8, "HISS": 0.4, "r²SCAN": 2.3}, "spread_in_decades": 1.9, "rate_over_that_with_D_for_every_moving_H": 1.3}, "forward at 400 °C": {"log10_per_second": {"HSE06": 6.0, "HISS": 5.7, "r²SCAN": 6.9}, "spread_in_decades": 1.2, "rate_over_that_with_D_for_every_moving_H": 1.2}, "reverse at 125 °C": {"log10_per_second": {"HSE06": -1.2, "HISS": -2.3, "r²SCAN": -0.4}, "spread_in_decades": 1.9, "rate_over_that_with_D_for_every_moving_H": 1.7}, "reverse at 400 °C": {"log10_per_second": {"HSE06": 4.8, "HISS": 4.2, "r²SCAN": 5.3}, "spread_in_decades": 1.1, "rate_over_that_with_D_for_every_moving_H": 1.6}}, "electrons_in_HSE06": {"gap of Si₀.₇₅Ge₀.₂₅, eV": 0.9, "start": {"iao_charges": {"H232": -0.05, "H233": -0.25, "Si8": 0.01, "Si7": 0.5, "Si9": 0.55}, "localised orbitals over the valence edge of Si₀.₇₅Ge₀.₂₅": [{"eV": 0.26, "spin": "both", "filling": 1.0, "largest_shares": {"H233": 0.16, "Si1": 0.14, "Si7": 0.09, "Si9": 0.09}}]}, "top": {"iao_charges": {"H232": 0.05, "H233": -0.04, "Si8": -0.32, "Si7": 0.5, "Si9": 0.56}, "hirshfeld_spins": {"Si8": -0.12}, "localised orbitals over the valence edge of Si₀.₇₅Ge₀.₂₅": [{"eV": 0.98, "spin": "down", "filling": 1.0, "largest_shares": {"Si8": 0.34, "H232": 0.07, "Si4": 0.06, "Si13": 0.05}}, {"eV": 1.25, "spin": "up", "filling": 1.0, "largest_shares": {"Si8": 0.24, "Si4": 0.05, "H232": 0.05, "Si13": 0.04}}]}, "end": {"iao_charges": {"H232": -0.03, "H233": 0.01, "Si8": -0.34, "Si7": 0.5, "Si9": 0.54}, "localised orbitals over the valence edge of Si₀.₇₅Ge₀.₂₅": [{"eV": 0.56, "spin": "both", "filling": 1.0, "largest_shares": {"Si8": 0.36, "Si4": 0.06, "Si9": 0.06}}]}}, "ends_in_HSE06": {"start": [{"atom": "H232", "bonds_angstrom": {"Si8": 1.482}}, {"atom": "H233", "bonds_angstrom": {"Si7": 1.583}}, {"atom": "Si8", "bonds_angstrom": {"H232": 1.482, "Si4": 2.338, "Si9": 2.352, "Si19": 2.354}, "bond_angles_degrees": [106.6, 106.8, 107.6, 108.5, 110.3, 116.6]}, {"atom": "Si7", "bonds_angstrom": {"H233": 1.583, "O174": 1.697, "Si9": 2.314, "Si18": 2.349, "Si1": 2.517}}, {"atom": "Si9", "bonds_angstrom": {"O184": 1.662, "Si7": 2.314, "Si8": 2.352, "Ge17": 2.385}, "bond_angles_degrees": [99.5, 106.1, 107.4, 110.9, 114.9, 117.9]}], "end": [{"atom": "H232", "bonds_angstrom": {"H233": 0.739}}, {"atom": "H233", "bonds_angstrom": {"H232": 0.739}}, {"atom": "Si8", "bonds_angstrom": {"Si19": 2.324, "Si4": 2.332, "Si9": 2.343}, "bond_angles_degrees": [100.4, 101.8, 107.5]}, {"atom": "Si7", "bonds_angstrom": {"O174": 1.666, "Si9": 2.34, "Si18": 2.343, "Si1": 2.375}, "bond_angles_degrees": [107.2, 109.0, 109.1, 109.6, 109.9, 112.0]}, {"atom": "Si9", "bonds_angstrom": {"O184": 1.673, "Si7": 2.34, "Si8": 2.343, "Ge17": 2.419}, "bond_angles_degrees": [98.6, 108.3, 109.1, 110.3, 113.6, 115.5]}]}, "near_atoms_in_HSE06_angstrom": {"start": {"H233": [-0.34, -0.98, 0.79], "H232": [-0.66, 1.26, -0.4], "O200": [1.52, -0.55, -0.54], "Si144": [0.65, -1.54, -1.49], "O174": [-0.37, -2.59, -0.8], "Si8": [-1.61, 1.25, 0.74], "O169": [-0.23, -0.57, -2.46], "Si12": [2.42, -0.62, 0.84], "Si7": [-1.22, -2.29, 0.64], "Ge20": [1.07, -0.68, 2.79], "Si9": [-2.91, -0.71, 0.7], "Si19": [-0.32, 1.25, 2.7], "O219": [1.36, 2.99, -0.45], "Si18": [-0.31, -2.61, 2.78], "O184": [-3.8, -0.93, -0.69], "O192": [-3.08, 1.13, -2.11], "Si147": [-0.05, -0.18, -4.01], "O196": [-0.38, 3.57, -2.42], "Si135": [0.65, 4.15, -1.32], "Si146": [-3.86, -0.29, -2.16], "O208": [1.15, 0.86, -4.17], "Si4": [-2.77, 3.28, 0.66], "O172": [3.31, 1.47, -2.85], "H125": [1.43, -4.45, -0.25], "O216": [-3.49, 3.41, -0.84], "Ge17": [-4.33, -0.66, 2.61], "Si126": [2.63, 1.46, -4.31], "Si1": [-2.65, -4.36, 0.51], "O221": [-3.56, -4.56, -0.9]}, "top, those over 0.1 Å from the start": {"H233": [0.0, 0.0, 0.0], "H232": [-0.44, 0.51, -0.34], "O200": [1.77, -0.64, -0.65], "O174": [-0.3, -2.42, -0.55], "Si8": [-1.82, 1.4, 0.99], "Si12": [2.53, -0.65, 0.82], "Si7": [-1.41, -2.5, 0.69], "Ge20": [1.08, -0.59, 2.7], "O184": [-3.67, -0.91, -0.7], "Si4": [-2.89, 3.37, 0.68], "Si1": [-2.75, -4.47, 0.55]}, "end, those over 0.1 Å from the start": {"H233": [0.2, 1.42, -1.57], "H232": [0.72, 1.55, -2.08], "O200": [1.38, -0.56, -0.43], "Si144": [0.61, -1.58, -1.4], "O174": [-0.38, -2.55, -0.56], "Si8": [-1.34, 1.27, 0.54], "O169": [-0.3, -0.76, -2.47], "Si7": [-1.44, -2.57, 0.72], "Si9": [-2.73, -0.61, 0.67], "O219": [1.4, 3.19, -0.42], "O184": [-3.59, -0.91, -0.73], "O192": [-3.0, 1.18, -2.18], "Si147": [-0.04, -0.29, -3.99], "O196": [-0.37, 3.74, -2.4], "Si135": [0.65, 4.31, -1.29], "Si146": [-3.76, -0.25, -2.19], "O208": [1.25, 0.63, -4.1], "Si4": [-2.7, 3.16, 0.68], "Ge17": [-4.25, -0.65, 2.55], "Si1": [-2.79, -4.52, 0.61], "O221": [-3.62, -4.62, -0.84]}}, "other_routes_in_r²SCAN": ["Its top lies 0.11 eV under the given one's."], "run_times": ["r²SCAN relaxation in our DFT code (231 atoms): 51 s on 16 vCPUs (AMD EPYC).", "r²SCAN single point with a search for lower states in our DFT code, 5 runs (230 to 232 atoms): 155 to 746 s each on 16 vCPUs (AMD EPYC, Intel Xeon).", "sketches of the reaction's routes from a model of springs: 3 s on 2 vCPUs (Intel Xeon).", "searches for saddles and their ends with a learned potential, and not DFT (232 atoms): 96 s on one shared H100.", "r²SCAN single point in our DFT code, 3 runs (232 atoms): 30 to 92 s each on 16 vCPUs (AMD EPYC, Intel Xeon).", "r²SCAN relaxation of a reaction's end in our DFT code, 7 runs (230 to 232 atoms): 91 to 553 s each on 16 vCPUs (AMD EPYC, Intel Xeon).", "r²SCAN elastic band in our DFT code, 2 runs (232 atoms): 1,123 to 1,243 s each on 16 vCPUs (AMD EPYC, Intel Xeon).", "HSE06 relaxation in our DFT code (231 atoms): 279 s on 16 vCPUs (AMD EPYC).", "HSE06 single point with a search for lower states in our DFT code, 2 runs (230 to 231 atoms): 30 to 31 s each on one H200.", "HSE06 relaxation of a reaction's end in our DFT code, 2 runs (232 atoms): 272 to 664 s each on 16 vCPUs (AMD EPYC, Intel Xeon).", "HSE06 elastic band in our DFT code (232 atoms): 8,992 s on 32 vCPUs (Intel Xeon).", "HSE06 single point with a search for lower states in our DFT code, 3 runs (232 atoms): 677 to 1,533 s each on 32 vCPUs (AMD EPYC, Intel Xeon).", "HSE06 relaxation of a reaction's end in our DFT code (230 atoms): 19 s on one H200.", "HISS single point with a search for lower states in our DFT code, 3 runs (232 atoms): 1,105 to 2,680 s each on 32 vCPUs (Intel Xeon).", "HISS single point with a search for lower states in our DFT code, 2 runs (230 to 231 atoms): 48 to 55 s each on one H200.", "r²SCAN displacements of hydrogen in our DFT code, 3 runs (232 atoms): 378 to 549 s each on 16 vCPUs (AMD EPYC, Intel Xeon)."]}